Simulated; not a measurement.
{"formula": "TiMn2Ir3", "space_group": "Cmmm", "property": "Mössbauer parameters", "of": {"nucleus": "193Ir"}, "method": {"name": "r²SCAN", "program": "dft", "known_error": "These runs use the DFT code's usual PAW data, as the ground state did."}, "notes": ["The hyperfine field rests on the calculated magnetic order, leaves out its orbital and dipolar parts, which can be as large, and isn't given as a value. It has hardly been tested at this nucleus, and may be several times off.", "Spin–orbit coupling is left out, which can move the gradients at and beside Ir. In our tests it moved some heavy elements' by next to nothing, and Bi's in Bi₂Se₃ by over half.", "The gradients are those of the magnetic state, whose order, uneven filling of the orbitals or slight distortion can give a site a gradient or an asymmetry that the structure's symmetry forbids.", "The remaining notes are on the crystal's structure and ground state.", "r²SCAN can give a metal moments that are too large, or that the real one lacks, and can choose the wrong order.", "r²SCAN's large moments on Mn made several metals' volumes over 5% too large in our tests."], "values": {"sites": {"Ir1": {"isomer_shift_mm_per_s": 0.29, "quadrupole_splitting_mm_per_s": 0.67, "Vzz_1e21_V_per_m2": 4.02, "asymmetry": 0.72, "Vzz_axis": "along b", "contact_hyperfine_field_T": null}, "Ir2": {"isomer_shift_mm_per_s": 0.41, "quadrupole_splitting_mm_per_s": -0.51, "Vzz_1e21_V_per_m2": -3.19, "asymmetry": 0.41, "Vzz_axis": "at 63° to its shortest bond (to Ti)", "contact_hyperfine_field_T": null}}, "mean_isomer_shift_mm_per_s": 0.37}, "structure": {"cell": {"a": 4.343, "b": 13.018, "c": 6.096}, "sites": [["Ti", "4i", 0, 0.3361, 0], ["Mn", "2a", 0, 0, 0], ["Mn", "2d", 0, 0, 0.5], ["Mn", "4j", 0, 0.3324, 0.5], ["Ir", "4l", 0, 0.5, 0.2501], ["Ir", "8n", 0, 0.1677, 0.2452]], "relaxed_in": "r²SCAN", "starting_structure": "a calculated one from the Alexandria database"}, "ground_state": {"method": "r²SCAN", "program": "dft", "energy_above_hull_meV_per_atom": 21, "magnetic_order": "ferromagnetic"}, "notes_on_the_results": {"notes": ["The parameters are for atoms at rest. Velocities are for the γ ray of 73 keV. The splitting has the sign of eQVzz, for the ground level's tabulated quadrupole moment Q of +751 mb (Stone, IAEA, INDC(NDS)-0833, 2021). A site's number counts its element's sites in the structure's order.", "At Ir1 the calculation gives a contact hyperfine field of −127.7 T, counted as positive along the crystal's net spin moment.", "At Ir2 the calculation gives a contact hyperfine field of −106.2 T, counted as positive along the crystal's net spin moment.", "By Löwdin's projections in the DFT code, Ir1's d orbitals hold 8.14 electrons, and dxy + dx²−y² − (dxz + dyz)/2 − dz² is +0.01, with z along the axis of Vzz; Ir2's d orbitals hold 8.11 electrons, and dxy + dx²−y² − (dxz + dyz)/2 − dz² is −0.02, with z along the axis of Vzz. These counts move charge from anions to cations, so they compare only between sites with like neighbours, and to about 0.03 electron. A positive imbalance makes Vzz more positive, but uneven p orbitals, which aren't counted, often outweigh it.", "The isomer shift is against Ir metal, from the density at the nucleus by a straight line that is fitted to the measured shifts of 7 sites. So few sites make the known error itself unsure, and five of them are complex ions, which we calculated in salts of our own choice."]}, "run_times": {"this_property": ["r²SCAN single point with electric field gradients (12 atoms, 1,050 k-points, spin-polarised): 2.5 min on 16 vCPUs (Intel Xeon).", "r²SCAN single point with electric field gradients on a coarser k-mesh as a check (12 atoms, 540 k-points, spin-polarised): 3.4 min on 4 vCPUs (Intel Xeon).", "r²SCAN single point (12 atoms, 540 k-points, spin-polarised): 96 s on 16 vCPUs (Intel Xeon).", "Together these used 79 vCPU-minutes."]}}